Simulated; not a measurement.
{"step": "CH3F* → CH3* + F*", "face": "Ti₅Si₃(0001)", "about": "Part of a network of reactions for the thermal atomic layer deposition of Ti5Si3 on itself. The slab was cut from the crystal at rev-vdW-DF2's lattice (a = 7.444, c = 5.105 Å), and is 7.7 Å thick, with its lowest 53% of atoms held and Si and Ti outermost. In rev-vdW-DF2 it had the lowest surface energy of 13 endings of 3 low-index faces that aren't polar, each in its smallest cell, at chemical potentials midway between those of the film's equilibria with its two neighbouring solids. It's a magnet in rev-vdW-DF2, with up to 0.3 μB on an atom, and the learned potentials that proposed its structures take no spin. In rev-vdW-DF2's tests of this slab with Cl, CO and an adatom, a finer k-mesh than the energies' moved an energy of adsorption by up to 0.005 eV (0.2%), and more held layers by 0.08 eV (3.8%), where the percentages are of those energies' mean size. The moments lie in the slab's held underside, and the calculated crystal has none. They vary by a few μB a cell with the method and the k-mesh, at little cost in energy. r²SCAN+rVV10 would make the clean slab a stronger magnet, and 10 meV an atom lower than without spin, but that state isn't used.", "method": "Plane-wave PAW DFT in our DFT code. rev-vdW-DF2 made the structures and vibrations, from starts that learned potentials proposed, and r²SCAN+rVV10, optB88-vdW and RPBE are single points on those structures. optB88-vdW is close kin to rev-vdW-DF2, so their agreement shows little, and RPBE has no dispersion, so it binds large fragments too weakly. A star marks what is adsorbed. Each fragment is alone in its cell on a clean face, where a film that grows is crowded and rough. Energies are electronic, with no zero-point energy unless they say so. The slab is Ti54Si36, with its lowest 48 atoms held, in a cell of 1.44 nm² by 25 Å, with a dipole correction. Its k-mesh is 2×2 shifted for structures and 3×3 shifted for energies, which are extrapolated from a Gaussian smearing of 0.2 eV. Each energy had a search for lower electronic states. rev-vdW-DF2's also tested for a magnet, and the other methods have spin only where it found one. Wavenumbers are with the slab held still, so by the reduced mass the stretch of a bond to one of its atoms is too low, by up to about half where that atom is much the lighter. Reactants and products are each at their lowest found, and apart, from runs that aren't among those timed here. Free molecules and solids were relaxed in rev-vdW-DF2 too, in cells and meshes of their own, and each method has one cutoff for them and the slab. Atoms count as bonded within 1.22 times the sum of their covalent radii plus 0.1 Å, and hollows of different stacking aren't told apart.", "search": "The learned potential PET-MAD began 18 scans and 40 guesses with the bonds half made, and refined the lowest, which it also tried at 24 other places. Another learned potential climbed from 32 copies of the lowest tops. DFT tried 2 of the lowest paths, and a lower one may exist. Moves between sites and conformers are taken to be faster than the step. One calculator jumped between all these structures, which is the likely cause of any warning on its trajectory's energy.", "known_errors": ["Against 15 barriers of small molecules on Ru, Rh, Ir and NiAl, derived from measurements (three are those of functionals that match molecular beams, one of them RPBE), the mean absolute error was 0.41 eV (46% of the mean size) in rev-vdW-DF2, 0.50 (55%) in r²SCAN+rVV10, 0.35 (39%) in optB88-vdW and 0.16 (18%) in RPBE. On average rev-vdW-DF2 put the 7 from the gas 0.56 eV (77%) too low, the 5 splittings on the surface 0.29 eV (31%) too low and the 3 recombinations 0.28 eV (22%) too high. In rev-vdW-DF2, 29 differences between them of over 0.2 eV (0.87 on average) were 58% off, and 86% had the right sign. So rev-vdW-DF2 missed our pass mark (0.2 eV and 25%, with differences under 50% off and 85% right in sign). RPBE met it. Trends between faces are barely tested. No measured case had a halogen, a precursor or a large ligand, or was on Mo or a silicide.", "A random 162 steps were searched again on PET-MAD alone, about three times as hard and from another seed. In rev-vdW-DF2 its top was over 0.1 eV lower (about 14% of a typical barrier) in 24, and that much higher in 11. Only 10 of the lower ones were converged saddles that lead to the products, and those were at most 0.5 eV lower.", "As a test of the program alone, VASP made r²SCAN+rVV10 single points on the same structures for 1099 steps of smaller fragments without spin. Its barriers differed from our DFT code's by a mean 0.004 eV (0.6% of their mean size), and by at most 0.03."], "outcome": "The top is a saddle that was converged on DFT's forces, with a negative curvature along its mode. DFT relaxations from its two sides gave the structures before and after it. Those could stop at 0.05 eV/Å, so either may be a shelf and no true minimum.", "top_above_the_reactants_eV": {"rev-vdW-DF2": 0.45, "r²SCAN+rVV10": 0.54, "optB88-vdW": 0.42, "RPBE": 0.62, "range": "0.20 eV, 39% of their mean size (0.12 eV without RPBE)"}, "top_above_the_free_molecule_eV": {"rev-vdW-DF2": -0.13, "r²SCAN+rVV10": -0.15, "optB88-vdW": -0.2, "RPBE": 0.49, "range": "0.69 eV, 285% of their mean size (0.07 eV without RPBE)", "signs": "differ, but only by RPBE's"}, "reaction_energy_eV": {"rev-vdW-DF2": -3.89, "r²SCAN+rVV10": -4.1, "optB88-vdW": -3.84, "RPBE": -3.34, "range": "0.76 eV, 20% of their mean size (0.26 eV without RPBE)", "signs": "agree"}, "rates": {"about": "By transition-state theory, at kT/h over the highest in free energy of the top and the two sides, with no tunnelling, diffusion or count of equivalent paths. Where two fragments meet, a constant is per site, and is to be multiplied by both coverages. The adsorbate's atoms vibrate harmonically on a rigid slab, with imaginary modes and those under 50 cm⁻¹ raised to that, which understates the entropy of what is loosely bound.", "°C": [200, 300, 400], "forward": {"rev-vdW-DF2_zero_point_change_to_the_top_eV": -0.09, "rev-vdW-DF2_prefactor_over_the_top_at_300_°C_per_s": "9.8e+12", "log10_rate_constant_per_s": {"rev-vdW-DF2": [9.1, 9.8, 10.4], "r²SCAN+rVV10": [8.1, 9.1, 9.7], "optB88-vdW": [9.4, 10.1, 10.6], "RPBE": [7.3, 8.3, 9.1], "range": [2.1, 1.8, 1.5], "range_without_RPBE": [1.3, 1.0, 0.9]}}, "backward": {"rev-vdW-DF2_zero_point_change_to_the_top_eV": 0.01, "rev-vdW-DF2_prefactor_over_the_top_at_300_°C_per_s": "8.6e+14", "log10_rate_constant_per_s": {"rev-vdW-DF2": [-31.5, -23.3, -17.6], "r²SCAN+rVV10": [-34.6, -25.9, -19.7], "optB88-vdW": [-30.7, -22.6, -16.9], "RPBE": [-27.4, -19.9, -14.7], "range": [7.2, 6.0, 5.0], "range_without_RPBE": [3.9, 3.3, 2.8]}}, "from_the_gas": {"about": "Of an ideal gas that is trapped at every collision, and then either leaves or takes this step, on 15 sites a nm².", "collisions_per_site_and_s_at_10_Pa": [14000.0, 13000.0, 12000.0], "log10_chance_per_collision": {"rev-vdW-DF2": [-0.6, -0.7, -0.8], "r²SCAN+rVV10": [-0.5, -0.6, -0.7], "optB88-vdW": [-0.2, -0.3, -0.4], "RPBE": [-7.1, -6.1, -5.3], "range": [6.9, 5.8, 4.9], "range_without_RPBE": [0.4, 0.4, 0.4]}}}, "in_rev-vdW-DF2": {"apart": {"CH3F*": "F to 1 Ti", "CH3*": "C to 3 Ti", "F*": "F to 3 Ti"}, "along_the_path": {"before": {"eV_against_the_top_on_the_structures_mesh": -0.15, "parting_C1–F5_Å": 1.46, "bonded": "F to 3 Ti"}, "top": {"eV_against_the_top_on_the_structures_mesh": 0.0, "parting_C1–F5_Å": 1.69, "bonded": "F to 3 Ti"}, "after": {"eV_against_the_top_on_the_structures_mesh": -3.12, "parting_C1–F5_Å": 2.68, "bonded": "C to 1 Si and 1 Ti; F to 3 Ti"}}, "at_the_top": {"bonds_to_the_slab_Å": {"F5–Ti(s)": [2.35, 2.35, 2.36]}, "own_bonds_Å": {"C1–H2": 1.09, "C1–H3": 1.09, "C1–H4": 1.09, "C1–F5": 1.69}, "bader_charge_e": -0.28, "bader_charges_e": {"C1": 0.18, "H2": 0.09, "H3": 0.09, "H4": 0.09, "F5": -0.71}, "work_function_eV": {"clean": 4.54, "with_it": 3.9}, "d_band_centre_of_the_bonded_atoms_when_clean_eV": 0.95, "moment_of_the_cell_μB": {"clean": 2.07, "with_it": 3.96}, "largest_move_of_a_slab_atom_Å": 0.1, "wavenumbers_cm-1": "719i 43 57 124 154 178 185 876 878 1169 1388 1390 2997 3158 3160", "structure_Å": "C1 0.00 0.00 2.93; H2 -0.96 -0.47 3.15; H3 0.07 1.08 3.10; H4 0.89 -0.59 3.15; F5 0.00 -0.06 1.24; Ti(s) 0.00 -1.92 -0.19; Ti(s) -1.61 0.87 -0.20; Ti(s) 1.61 0.87 -0.20"}}, "notes": ["No barrier was sought between the gas and its adsorbed state."], "doubts": ["Some of these results are doubtful; see the notes after them."], "notes_on_the_results": {"doubts": ["CH3F* has no spin in r²SCAN+rVV10, which would make the slab a stronger magnet. Its energy includes rev-vdW-DF2's change with spin less the clean slab's, of -0.01 eV.", "CH3F* had the program's warning on its electronic state: unconfirmed state.", "CH3* has no spin in r²SCAN+rVV10, which would make the slab a stronger magnet. Its energy includes rev-vdW-DF2's change with spin less the clean slab's, of -0.03 eV.", "CH3* had the program's warning on its electronic state: unconfirmed state.", "F* has no spin in r²SCAN+rVV10, which would make the slab a stronger magnet. Its energy includes rev-vdW-DF2's change with spin less the clean slab's, of -0.04 eV.", "F* had the program's warning on its electronic state: changed order, unconfirmed state.", "The top has no spin in r²SCAN+rVV10, which would make the slab a stronger magnet. Its energy includes rev-vdW-DF2's change with spin less the clean slab's, of -0.03 eV.", "The top had the program's warning on its electronic state: changed order, unconfirmed state."]}, "run_times": ["a search for a fragment's poses with the learned potential PET-MAD (95 atoms): 194 s on 16 vCPUs (AMD EPYC).", "a search for a step's saddles with the learned potential PET-MAD (95 atoms): 1,246 s on 16 vCPUs (AMD EPYC).", "rev-vdW-DF2 search for a saddle and its ends in our DFT code, with the learned potential PET-MAD choosing the steps, 2 runs (95 atoms): 1,980 to 5,828 s each on 16 vCPUs (AMD EPYC, Intel Xeon).", "rev-vdW-DF2 relaxation of a slab in our DFT code (90 atoms): 360 s on 16 vCPUs (AMD EPYC).", "rev-vdW-DF2 single point on a slab in our DFT code, with a search for lower electronic states, 5 runs (90 to 95 atoms): 38 to 9,352 s each on 16 vCPUs (AMD EPYC, Intel Xeon).", "r²SCAN+rVV10 single point on a slab in our DFT code, with a search for lower electronic states, 2 runs (90 to 95 atoms): 296 to 334 s each on 16 vCPUs (Intel Xeon).", "optB88-vdW single point on a slab in our DFT code, with a search for lower electronic states, 2 runs (90 to 95 atoms): 858 to 889 s each on 16 vCPUs (AMD EPYC, Intel Xeon).", "RPBE single point on a slab in our DFT code, with a search for lower electronic states, 2 runs (90 to 95 atoms): 796 to 1,175 s each on 16 vCPUs (AMD EPYC).", "searches for saddles and their ends with a learned potential, and not DFT (95 atoms): 44 s on one shared H100.", "rev-vdW-DF2 force constants of an adsorbate by finite differences in our DFT code (95 atoms): 1,383 s on 16 vCPUs (Intel Xeon)."]}